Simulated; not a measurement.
{"material": "amorphous SiO₂/largely crystalline HfO₂ with an oxide layer of 50% La and 50% Na, at 10.9×10¹⁴ cations/cm²", "family": "thinner and thicker dipole layers between amorphous silica and largely crystalline hafnia", "design": {"dopant": "Na", "codopant": "La", "share": 50, "cations": 12}, "added_cations_1e14_per_cm2": {"La": 5.44, "Na": 5.44}, "method": "Learned potentials made this structure. NEP89 quenched the two films, and PET-MAD relaxed them, and then, with every mass set to 25 u, melted the middle of the stack at 5000 K, held it at 3200 K for 4.5 ps, cooled it to 1400 K in 9 ps and then to 100 K, and relaxed it. r²SCAN at 500 eV (PAW, Γ point, dipole correction) then relaxed it for up to 12 steps, towards 0.12 eV/Å. Atoms tagged 0 stayed where the potentials put them, and those tagged 2 moved as one body. The undoped stacks' and crystalline oxides' values were calculated beforehand in the DFT code, with the same PAW files. A threshold shift is the vacuum step of a blank, which is the same stack with a layer of HfO₂, less this stack's. The blank's layer has as many cations as this one. What HSE06 adds to the blank is taken from a blank with eight. No cell was tested for whether bonds still join the silica to the hafnia.", "check_against_measurements": "At this dose the method failed its check. With La, Al and Y, mean shifts from the blank were 0.37 V off, where predicting no shift gives 0.29, though the three came out in the measured order. From the stack with no layer, which wasn't the check's zero, they were 0.20 V off. The measured values were interpolated or scaled from other doses, and the other elements and quantities are unchecked at this one. Measured with La alone, in other stacks: −55 mV for each 10¹⁴/cm² (Suarez-Segovia et al., IEEE Electron Device Letters), and −0.35 V from a cap of unknown dose (Sato et al., VLSI Symposium 2008). No measured shift was compared for Na.", "limits": "There is no silicon channel, gate metal or fixed charge, and the layer was put at the interface by hand. The potentials have no explicit long-range electrostatics. PET-MAD's energies favour large dipoles more than r²SCAN's do, so it probably exaggerates differences between layers. The slab's free faces can set its gap. The melt's height is fixed by an assumed volume for each oxide, which the added thickness mostly repeats.", "note": "This is one small glass. Its step scatters from glass to glass by 0.6 to 1.2 V, depending on the layer, so only the mean of many is a prediction. A state's shares are as the DFT code divides it among the atoms, and another division would give other shares.", "zero_of_the_shifts": "The blank only adds HfO₂ to HfO₂, which should shift nothing, yet its vacuum step lies 0.41 ± 0.05 V from that of the stack with no layer, for an unknown cause. So the zero of these shifts is unsure by about that much, and those from the blank were mostly more negative than the measured ones.", "threshold_shift_of_all_cells_V": {"mean": -1.613, "standard_error": 0.081, "cells": 126, "mean_from_the_stack_with_no_layer": -1.198}, "r2SCAN": {"vacuum_step_hafnia_less_silica_eV": -0.246, "slab_gap_eV": 3.508, "highest_filled_state_shares": {"Si": 0.01, "O": 0.91, "Hf": 0.02, "Na": 0.02, "La": 0.04}, "lowest_empty_state_shares": {"Si": 0.3, "O": 0.62, "Hf": 0.0, "Na": 0.06, "La": 0.01}, "threshold_shift_V": -1.683, "largest_force_left_eV_per_angstrom": 0.109, "dopants": {"La": {"effective_coordination_number": 5.74, "oxygen_bond_angstrom": 2.428, "share_of_its_oxygens_on_Si": 0.58, "share_of_its_oxygens_on_Hf": 0.46}, "Na": {"effective_coordination_number": 3.97, "oxygen_bond_angstrom": 2.335, "share_of_its_oxygens_on_Si": 0.74, "share_of_its_oxygens_on_Hf": 0.32}}, "Si_O_Si_bridges": 39, "oxygens_on_one_Si": 17, "O_O_bonds": 0}, "structure_from_the_learned_potentials": {"cell_angstrom": [10.5, 10.5, 30.0], "elements": "Si Si O O Si O O Si O Si Si Si O O O O Si Si O O O O Si O O O O O Si O Si O O O O O Si O Si O Si O O O O O O O O O Si O Si Si Si Si O Si O O O O O Si Si O O O O O O Si O Hf O Hf O O O O O O O O O Hf O Hf Hf O O O O O O Hf Hf O Hf Hf O O O O O O Hf Hf O Hf Hf Hf O O Hf O Hf O O Hf O Hf O O Hf Hf O Hf O O O O O O Hf O O O O Hf O Hf O O O O O O Na Na La O Na La O O O O O Na O La La O Na La La Na", "tags": "011000010001101000101101010110100101011010111000000101110001111011010101222121111121211212211212111121122221112122212222222212112221112211221111111111111111111111111111", "positions_angstrom": [[4.136, 7.156, 6.378], [6.126, 5.538, 12.112], [7.818, 2.482, 11.247], [8.192, 3.64, 8.696], [0.783, 10.255, 6.03], [3.46, 0.611, 9.062], [5.888, 6.121, 8.597], [3.455, 6.814, 13.583], [10.328, 5.417, 7.975], [1.398, 2.364, 6.524], [1.23, 7.497, 5.949], [7.641, 5.194, 16.928], [10.184, 1.652, 14.269], [1.045, 3.868, 6.1], [3.829, 8.081, 14.454], [9.166, 0.664, 8.895], [3.33, 0.616, 7.455], [4.938, 7.411, 8.993], [4.894, 6.272, 12.877], [4.761, 0.127, 6.915], [7.564, 2.809, 14.929], [9.317, 9.622, 13.076], [5.347, 4.935, 7.574], [2.626, 8.891, 10.161], [4.253, 4.158, 8.484], [0.565, 8.19, 14.349], [7.31, 9.97, 7.131], [9.436, 7.181, 9.665], [9.588, 8.116, 13.633], [4.71, 5.647, 6.259], [8.655, 3.382, 10.266], [0.608, 2.029, 7.904], [0.932, 1.259, 5.394], [1.032, 0.466, 10.067], [3.703, 7.352, 7.937], [5.566, 4.591, 10.874], [5.804, 9.42, 7.199], [2.955, 0.382, 11.854], [8.808, 6.475, 11.056], [8.168, 1.87, 6.749], [0.03, 1.44, 9.288], [9.794, 10.191, 6.626], [6.67, 8.912, 16.832], [4.909, 3.384, 14.804], [2.955, 4.124, 10.93], [0.265, 6.257, 5.506], [1.03, 7.616, 7.578], [5.348, 8.243, 6.131], [2.071, 10.156, 7.048], [5.714, 8.797, 8.703], [7.937, 3.423, 7.123], [10.191, 2.725, 10.207], [8.584, 0.428, 7.373], [2.588, 0.036, 10.351], [4.177, 4.531, 10.089], [2.577, 7.387, 10.687], [6.418, 3.913, 6.946], [10.377, 4.962, 6.412], [2.784, 7.264, 5.521], [4.105, 6.759, 10.277], [8.608, 7.598, 14.795], [6.789, 4.561, 13.184], [9.084, 4.878, 10.867], [0.256, 6.779, 8.744], [6.413, 3.898, 14.677], [1.417, 6.539, 9.91], [2.973, 2.084, 6.825], [7.19, 6.586, 11.394], [0.846, 8.879, 5.179], [9.623, 7.036, 12.33], [8.918, 4.305, 6.168], [6.607, 10.407, 16.149], [3.613, 0.378, 24.757], [10.232, 7.376, 23.294], [6.099, 2.126, 22.994], [8.811, 5.646, 20.714], [6.096, 5.625, 23.001], [7.146, 3.973, 17.881], [8.171, 0.395, 16.268], [7.07, 1.782, 19.796], [9.851, 8.862, 19.171], [0.871, 7.479, 17.242], [0.847, 9.124, 23.001], [6.538, 5.22, 15.686], [0.845, 5.627, 23.007], [0.88, 7.293, 19.35], [0.206, 0.224, 17.361], [2.32, 2.127, 24.386], [5.697, 0.425, 19.182], [8.861, 3.875, 24.762], [8.822, 2.131, 22.798], [7.523, 7.141, 20.375], [9.682, 0.388, 20.942], [3.575, 2.133, 22.802], [7.098, 9.491, 19.473], [10.232, 3.876, 23.291], [3.224, 2.101, 20.685], [10.097, 5.609, 19.165], [0.966, 3.933, 19.131], [8.783, 2.312, 20.67], [6.097, 9.125, 22.998], [2.302, 3.92, 20.738], [10.081, 3.879, 21.163], [3.573, 9.124, 22.805], [3.61, 3.876, 24.76], [8.819, 5.625, 22.805], [2.318, 5.625, 24.39], [3.326, 9.111, 20.683], [5.156, 5.568, 19.239], [8.565, 8.876, 20.676], [2.318, 9.124, 24.389], [0.669, 0.352, 19.284], [8.861, 0.378, 24.752], [8.86, 7.376, 24.764], [7.568, 9.124, 24.386], [2.214, 5.702, 18.987], [10.236, 0.376, 23.285], [6.42, 3.875, 24.811], [3.57, 5.625, 22.804], [7.569, 2.127, 24.382], [3.61, 7.375, 24.759], [4.985, 0.376, 23.287], [6.422, 0.378, 24.811], [1.17, 3.874, 24.817], [3.551, 5.691, 20.616], [7.567, 5.624, 24.389], [5.603, 0.727, 17.146], [5.991, 3.7, 19.524], [1.172, 0.377, 24.812], [1.17, 7.378, 24.821], [6.419, 7.376, 24.814], [4.564, 2.251, 19.113], [2.143, 0.334, 20.949], [9.868, 2.376, 19.007], [4.982, 3.876, 23.286], [8.822, 9.122, 22.803], [4.76, 3.862, 21.197], [2.732, 0.111, 15.309], [0.848, 2.128, 22.998], [4.982, 7.374, 23.288], [4.737, 0.371, 21.068], [5.912, 7.556, 18.616], [4.718, 7.452, 21.09], [1.869, 2.006, 19.101], [10.02, 7.346, 21.186], [7.546, 6.625, 17.684], [2.711, 5.628, 14.383], [4.513, 9.219, 18.966], [4.253, 5.187, 16.387], [3.518, 3.775, 13.175], [8.093, 1.179, 13.333], [2.495, 7.197, 12.262], [6.231, 7.51, 15.096], [3.013, 8.841, 16.766], [6.282, 10.453, 14.567], [9.09, 4.844, 16.321], [1.92, 9.162, 19.066], [7.556, 4.072, 20.737], [4.582, 7.231, 17.223], [0.849, 4.489, 11.096], [2.224, 7.362, 20.882], [9.173, 8.826, 16.868], [9.567, 2.306, 16.495], [1.059, 3.902, 17.109], [4.353, 10.158, 13.627], [0.63, 5.778, 15.789], [1.168, 10.496, 13.746], [3.882, 1.891, 16.275]]}, "structure_after_r2SCAN": {"cell_angstrom": [10.5, 10.5, 30.0], "elements": "Si Si O O Si O O Si O Si Si Si O O O O Si Si O O O O Si O O O O O Si O Si O O O O O Si O Si O Si O O O O O O O O O Si O Si Si Si Si O Si O O O O O Si Si O O O O O O Si O Hf O Hf O O O O O O O O O Hf O Hf Hf O O O O O O Hf Hf O Hf Hf O O O O O O Hf Hf O Hf Hf Hf O O Hf O Hf O O Hf O Hf O O Hf Hf O Hf O O O O O O Hf O O O O Hf O Hf O O O O O O Na Na La O Na La O O O O O Na O La La O Na La La Na", "tags": "011000010001101000101101010110100101011010111000000101110001111011010101222121111121211212211212111121122221112122212222222212112221112211221111111111111111111111111111", "positions_angstrom": [[4.136, 7.156, 6.378], [6.243, 5.693, 11.959], [7.797, 2.63, 11.2], [8.192, 3.64, 8.696], [0.783, 10.255, 6.03], [3.46, 0.611, 9.062], [5.888, 6.121, 8.597], [3.675, 6.955, 13.414], [10.328, 5.417, 7.975], [1.398, 2.364, 6.524], [1.23, 7.497, 5.949], [8.173, 5.541, 16.513], [10.571, 1.985, 13.93], [1.045, 3.868, 6.1], [3.911, 8.316, 14.189], [9.166, 0.664, 8.895], [3.33, 0.616, 7.455], [4.938, 7.411, 8.993], [5.11, 6.582, 12.68], [4.761, 0.127, 6.915], [7.894, 3.044, 14.687], [9.724, 9.862, 12.609], [5.347, 4.935, 7.574], [2.607, 8.9, 10.144], [4.253, 4.158, 8.484], [0.557, 8.357, 14.246], [7.31, 9.97, 7.131], [9.42, 7.288, 9.522], [9.699, 8.393, 13.306], [4.71, 5.647, 6.259], [8.698, 3.475, 10.242], [0.608, 2.029, 7.904], [0.932, 1.259, 5.394], [1.031, 0.473, 10.035], [3.703, 7.352, 7.937], [5.579, 4.661, 10.849], [5.804, 9.42, 7.199], [3.014, 0.45, 11.785], [8.866, 6.578, 10.922], [8.168, 1.87, 6.749], [0.023, 1.454, 9.293], [9.794, 10.191, 6.626], [7.074, 9.248, 16.563], [5.219, 3.611, 14.704], [2.966, 4.137, 10.94], [0.265, 6.257, 5.506], [1.03, 7.616, 7.578], [5.348, 8.243, 6.131], [2.071, 10.156, 7.048], [5.714, 8.797, 8.703], [7.937, 3.423, 7.123], [10.201, 2.744, 10.211], [8.584, 0.428, 7.373], [2.575, 0.042, 10.326], [4.18, 4.554, 10.091], [2.555, 7.392, 10.653], [6.418, 3.913, 6.946], [10.377, 4.962, 6.412], [2.784, 7.264, 5.521], [4.07, 6.75, 10.233], [8.513, 8.147, 14.336], [7.007, 4.796, 13.01], [9.176, 4.977, 10.771], [0.256, 6.779, 8.744], [6.71, 4.11, 14.502], [1.391, 6.531, 9.91], [2.973, 2.084, 6.825], [7.252, 6.709, 11.143], [0.846, 8.879, 5.179], [9.726, 7.181, 12.135], [8.918, 4.305, 6.168], [7.043, 10.657, 15.741], [4.295, 0.651, 24.242], [10.914, 7.648, 22.779], [6.781, 2.399, 22.479], [9.427, 5.9, 20.197], [6.778, 5.898, 22.486], [7.982, 4.293, 17.544], [8.632, 0.59, 15.713], [7.729, 2.05, 19.25], [10.42, 9.119, 18.682], [1.49, 7.835, 16.851], [1.529, 9.397, 22.486], [6.887, 5.442, 15.489], [1.527, 5.899, 22.492], [1.475, 7.568, 18.887], [0.714, 0.478, 16.84], [3.002, 2.399, 23.871], [6.319, 0.702, 18.692], [9.543, 4.147, 24.247], [9.504, 2.404, 22.283], [8.152, 7.384, 19.923], [10.297, 0.641, 20.456], [4.257, 2.406, 22.287], [7.656, 9.755, 19.129], [10.914, 4.148, 22.776], [3.859, 2.351, 20.195], [10.69, 5.874, 18.62], [1.548, 4.15, 18.712], [9.391, 2.563, 20.204], [6.779, 9.398, 22.483], [2.939, 4.17, 20.262], [10.739, 4.14, 20.619], [4.255, 9.396, 22.29], [4.292, 4.148, 24.245], [9.501, 5.898, 22.29], [3.0, 5.897, 23.875], [3.902, 9.421, 20.208], [5.752, 5.756, 18.708], [9.187, 9.133, 20.203], [3.0, 9.397, 23.874], [1.214, 0.65, 18.747], [9.543, 0.651, 24.237], [9.542, 7.648, 24.249], [8.25, 9.397, 23.871], [2.802, 5.908, 18.465], [10.918, 0.649, 22.77], [7.102, 4.147, 24.296], [4.252, 5.898, 22.289], [8.251, 2.399, 23.867], [4.292, 7.648, 24.244], [5.667, 0.649, 22.772], [7.104, 0.65, 24.297], [1.852, 4.147, 24.303], [4.17, 5.929, 20.083], [8.249, 5.897, 23.874], [6.139, 1.108, 16.702], [6.648, 3.95, 19.065], [1.854, 0.649, 24.297], [1.852, 7.65, 24.306], [7.101, 7.649, 24.299], [5.198, 2.546, 18.637], [2.743, 0.639, 20.496], [10.502, 2.559, 18.565], [5.664, 4.148, 22.771], [9.504, 9.394, 22.288], [5.413, 4.144, 20.704], [3.234, 0.496, 15.039], [1.53, 2.4, 22.483], [5.664, 7.646, 22.773], [5.365, 0.679, 20.583], [6.432, 7.858, 18.293], [5.393, 7.731, 20.443], [2.525, 2.247, 18.572], [10.666, 7.584, 20.677], [8.088, 6.973, 17.263], [3.135, 5.704, 14.253], [5.051, 9.583, 18.51], [4.634, 5.415, 16.36], [3.648, 3.671, 13.212], [8.408, 1.315, 13.105], [2.526, 7.166, 12.218], [6.428, 7.74, 14.883], [3.58, 9.21, 16.458], [6.587, 10.637, 14.199], [9.534, 5.269, 15.698], [2.468, 9.46, 18.663], [8.182, 4.31, 20.338], [5.086, 7.519, 16.909], [0.859, 4.441, 11.342], [2.886, 7.606, 20.371], [9.6, 9.001, 16.399], [9.918, 2.656, 16.121], [1.48, 4.042, 16.693], [4.642, 10.37, 13.301], [1.187, 6.022, 15.577], [1.466, 10.703, 13.756], [4.192, 2.228, 16.22]]}, "run_times": ["melt and quench of 2 cells with the learned potential PET-MAD, 64 runs (168 atoms): 3,001 to 10,819 s each on 4 vCPUs (AMD EPYC, Intel Xeon).", "r²SCAN relaxation, 126 runs (168 atoms): 140 to 1,086 s each on 16 vCPUs (AMD EPYC, Intel Xeon).", "HSE06 single point, 4 runs (168 atoms): 629 to 934 s each on 16 vCPUs (AMD EPYC, Intel Xeon)."]}